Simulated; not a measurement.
{"formula": "C5H7N3", "space_group": "P2_12_12_1", "property": "refractive index and optical absorption", "method": {"name": "r²SCAN+rVV10 by independent particles, moved to HSE06's gap, without excitons, local fields, phonons or spin–orbit coupling", "program": "dft", "known_error": "In our tests on three crystals of molecules or rare-gas atoms the refractive index was 6 to 9% too high, partly because their relaxed cells are denser than the measured ones."}, "notes": ["Local fields, which are strong in a molecule or a molecular ion, would lower the index most along its bonds, and can halve the birefringence.", "The onsets rest on HSE06's gap, which is too narrow in such crystals, and leave out excitons, which lower a real edge and so take back much of that error, or reverse it. In our two tests, that gap lay 0.3 and 0.4 eV above the measured edge of absorption.", "The remaining notes are on the crystal's structure and ground state.", "In a crystal of molecules, the gap in r²SCAN+rVV10 was typically 35 to 45% narrower than by G₀W₀ in our tests."], "structure": {"cell": {"a": 5.552, "b": 7.121, "c": 12.466}, "sites": [["C", "4a", 0.0335, 0.0402, 0.3589], ["C", "4a", 0.0602, 0.5478, 0.9523], ["C", "4a", 0.1213, 0.5899, 0.0571], ["C", "4a", 0.205, 0.0856, 0.9952], ["C", "4a", 0.2492, 0.9459, 0.3872], ["H", "4a", 0.0594, 0.6723, 0.6668], ["H", "4a", 0.0378, 0.1544, 0.0179], ["H", "4a", 0.0843, 0.0385, 0.7407], ["H", "4a", 0.1065, 0.0585, 0.1971], ["H", "4a", 0.1575, 0.6663, 0.2611], ["H", "4a", 0.1825, 0.5859, 0.8877], ["H", "4a", 0.2106, 0.3389, 0.5743], ["N", "4a", 0.022, 0.574, 0.2455], ["N", "4a", 0.1002, 0.1217, 0.8066], ["N", "4a", 0.1455, 0.9623, 0.5754]], "relaxed_in": "r²SCAN+rVV10", "starting_structure": "a measured one from the Crystallography Open Database"}, "values": {"refractive_index_at_long_wavelengths": 1.85, "electronic_permittivity": 3.42, "refractive_index_at_589_nm": 1.91, "refractive_index_at_589_nm_by_polarisation": {"along a": 1.89, "along b": 1.67, "along c": 2.14}, "birefringence_at_long_wavelengths": 0.412, "birefringence_at_589_nm": 0.477, "abbe_number": 18, "onset_of_direct_absorption_at_1_per_μm_eV": 4.39, "onset_above_band_gap_eV": 0.09, "onset_of_direct_absorption_at_10_per_μm_eV": 4.47, "direct_absorption_at_589_nm_per_μm": 0, "efficiency_of_an_ideal_solar_cell_0.5_μm_thick_by_direct_absorption_percent": 0.0}, "ground_state": {"method": "r²SCAN+rVV10", "program": "dft", "energy_above_hull_meV_per_atom": 127, "magnetic_order": "none"}, "notes_on_the_results": {"notes": ["Every transition is moved up by 0.79 eV, which makes the least direct gap 4.38 eV, as in HSE06. The band gap in HSE06 is 4.30 eV, and without phonons nothing is absorbed between the two.", "The transition across r²SCAN+rVV10's least direct gap, at Γ, is forbidden or nearly so: its Kane energy 2|p|²/m is under 0.01 eV. The first transition at that point whose mean Kane energy is 1 eV or more lies 0.26 eV higher. But absorption is strong just above that gap, so the transition across the least direct gap doesn't describe the edge.", "The polarisations' onsets lie close together: their spread, from where one reaches 1 per μm to where all do, is 0.02 eV.", "Up to 11 eV, the mean ε₂, smoothed by 0.1 eV, has peaks of 6.4 at 4.7 eV, 5.7 at 6.0 eV and 1.7 at 7.6 eV."]}, "run_times": {"this_property": ["HSE06 single point with band energies (60 atoms, 18 k-points, bands at 6 k-points): 21 s on 16 vCPUs (AMD EPYC 9R45).", "r²SCAN+rVV10 single point with independent-particle optics (60 atoms, 36 k-points, 18-point k-mesh for the optics, 214 bands, k·p interpolation between the k-points): 32 s on 16 vCPUs (AMD EPYC).", "r²SCAN+rVV10 single point with independent-particle optics (60 atoms, 36 k-points, 1 k-point for the optics, 86 empty bands): 21 s on 16 vCPUs (AMD EPYC).", "Together these used 20 vCPU-minutes."]}}